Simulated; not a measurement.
{"material": "amorphous Ga₂₂Sb₆Te₇₂", "family": "selector and phase-change alloys", "design": {"base": "Te", "second": "Sb", "second_percent": 6, "third": "Ga", "third_percent": 22, "fourth": null, "fourth_percent": 0}, "nominal_atomic_percent": {"Ga": 22.0, "Sb": 6.0, "Te": 72.0}, "method": "One cell of this glass, which learned potentials quenched from the melt and DFT then relaxed. One cell's values scatter about the glass's. The melts were cooled under a load, which was chosen to bring six trial glasses near their measured densities. So fast a quench leaves more disorder than a real glass has, and the composition may really crystallise or unmix. The cells were relaxed in r²SCAN+rVV10 at one k-point, without spin, first by VASP and then more tightly by our DFT code, which moved this cell's atoms by up to 2.08 Å. The density, the neighbours, the spectrum and HSE06's levels are our DFT code's, of the cells as it left them. The moduli, the formation energy and any dielectric constant are VASP's, of the cells as VASP had left them. A cell counts as relaxed if no force is over 0.15 eV/Å. A learned potential proposes how the ions follow a strain or a field, and directions in which it slides are pinned. That can leave one cell's modulus a fifth too high. The moduli are Voigt's averages, an upper bound. Neighbours are counted within 0.4 Å of the sum of their covalent radii but not across four-membered rings, and their means are over the atoms. The mean bond length averages each kind of bond's median. The formation energy is from the elements' crystals and molecules, whose runs had their own cutoff and k-meshes, with no correction. The electrons' responses are plain r²SCAN's. The spectrum is our DFT code's, of independent electrons on a 2×2×2 mesh, with the empty bands raised by HSE06's shift. Tauc's line is fitted where α is 100,000 to 400,000 per cm. The index is at 1550 nm, from that spectrum alone. The index leaves out the defects' absorption, below the Tauc gap or under 0.25 eV in r²SCAN. From that cut up to the foot of the range of Tauc's fit, or to 0.2 eV above the cut if that is higher, ε₂ is capped by a curve of Tauc's form, (1 − cut/E)², which is scaled to meet the spectrum there, so that ε₂ falls to zero with no step. That shape is a choice. The cut, and the share of ε₂ that the cap keeps, are the whole glass's. A nearly gapless cell's index can be a fifth from the others'. In plain r²SCAN this cell's gap is 0.67 eV at Γ, but 0.60 eV on the spectrum's mesh, so a gap at Γ overstates its band gap.", "check_against_measurements": {"summary": "Against measurements on chalcogenide films and glasses, this method's mean error, and its root-mean-square error in a change, were: density 3% low and 4% (32 cases, and 1 with no value); Young's modulus 14% low and 20% (32 cases); index 7% high and 11% (18 cases); dielectric constant κ 4% high and 24% (8 cases, and 2 with no value); Tauc gap 22% low and 29% (27 cases). Over amorphous materials of all sorts, they were 1% high and 2% for 50 bond lengths, and 1% high and 13% for 53 coordination numbers. Between like materials the Tauc gap did no better than predicting no change. There were too few cases to judge dielectric constant κ. No formation energy or thermal conductivity was compared. The check didn't have the cap on the spectrum, or our DFT code's relaxation, spectra and levels, so the errors with those are untested.", "properties": {"density": {"bar": "met", "least_change_taken_as_resolved": "10%"}, "Young's modulus": {"bar": "missed, with an error in a change of 20%, against a bar of 13% and 44% for predicting no change", "least_change_taken_as_resolved": "22%"}, "refractive index": {"bar": "missed, with an error in a change of 11%, against a bar of 3.5% and 22% for predicting no change", "least_change_taken_as_resolved": "13%"}, "mean bond length": {"bar": "missed, with an error in a change of 2.7% among films, against a bar of 2% and 22% for predicting no change", "least_change_taken_as_resolved": "4%"}, "mean coordination number": {"bar": "missed, with an error in a change of 13% (15% among films), against a bar of 10% and 69% for predicting no change", "least_change_taken_as_resolved": "17%"}}, "failed": {"Tauc gap, between like materials": "an error in a change of 29%, against a bar of 9% and 24% for predicting no change"}}, "atoms_in_the_cell": {"Ga": 22, "Sb": 6, "Te": 72}, "density_g_per_cm3": 5.456, "youngs_modulus_gpa": null, "mean_coordination": 2.82, "mean_bond_length_angstrom": 2.717, "formation_energy_ev_per_atom": -0.131, "refractive_index": 3.747, "tauc_gap_ev": 0.828, "bulk_modulus_gpa": null, "shear_modulus_gpa": null, "hse06_gap_between_levels_at_gamma_ev": 0.999, "failures": ["It gave no response to a field. The electrons didn't reach self-consistency."], "structure_from_the_learned_potential": {"cubic_cell_side_angstrom": 15.058, "positions_angstrom": {"Ga": [[4.35, 13.581, 0.187], [10.448, 3.936, 3.26], [13.136, 2.378, 12.764], [1.88, 12.813, 12.407], [4.705, 8.082, 2.287], [2.44, 0.423, 7.5], [11.052, 14.057, 8.094], [4.93, 5.426, 14.688], [14.469, 8.412, 4.499], [10.365, 9.727, 7.843], [0.484, 2.565, 5.965], [14.528, 5.397, 11.889], [6.036, 12.516, 11.746], [7.605, 12.689, 8.469], [2.395, 8.233, 5.486], [14.906, 9.731, 12.278], [11.032, 7.284, 4.665], [5.921, 6.871, 6.05], [11.385, 7.519, 13.428], [9.068, 6.029, 7.864], [5.793, 1.051, 1.591], [13.875, 2.302, 2.683]], "Sb": [[14.451, 11.092, 8.322], [5.903, 4.237, 8.813], [8.13, 6.498, 12.275], [0.942, 3.152, 9.621], [2.426, 0.807, 2.825], [5.166, 12.907, 3.788]], "Te": [[6.116, 10.199, 2.997], [11.226, 12.878, 1.849], [3.294, 7.136, 13.474], [12.982, 10.777, 10.747], [13.515, 13.65, 7.392], [12.558, 8.55, 8.707], [8.994, 14.423, 13.193], [2.934, 12.128, 6.034], [9.918, 5.534, 14.268], [13.836, 13.414, 2.504], [8.29, 11.45, 12.533], [13.819, 2.932, 7.828], [0.514, 3.393, 13.434], [8.546, 4.51, 9.998], [12.347, 0.857, 4.23], [1.179, 5.486, 0.356], [4.023, 4.479, 11.26], [10.503, 9.88, 5.183], [4.957, 1.126, 4.092], [11.602, 6.194, 7.043], [12.927, 7.196, 2.814], [14.713, 0.468, 0.895], [3.546, 9.708, 7.301], [2.726, 12.965, 2.204], [7.913, 12.669, 5.846], [12.043, 10.058, 1.844], [13.223, 10.676, 5.076], [0.778, 14.876, 9.49], [12.364, 4.194, 11.11], [9.515, 2.206, 13.25], [6.08, 3.8, 13.01], [1.839, 11.893, 9.915], [11.735, 13.682, 13.715], [0.083, 11.733, 13.942], [14.051, 7.477, 13.526], [4.124, 11.738, 13.422], [10.259, 8.005, 11.151], [9.125, 6.151, 3.376], [5.302, 8.53, 12.049], [2.253, 0.271, 11.856], [3.827, 1.036, 14.869], [1.456, 9.803, 3.566], [1.837, 9.185, 10.692], [7.233, 9.197, 14.026], [0.327, 6.98, 6.42], [10.638, 0.747, 9.997], [6.761, 13.624, 1.37], [11.426, 3.144, 5.541], [7.469, 0.249, 9.068], [6.598, 6.866, 0.961], [10.013, 11.937, 9.261], [6.277, 0.081, 11.642], [0.985, 15.044, 5.284], [1.082, 5.966, 9.94], [4.833, 6.8, 8.428], [7.359, 3.025, 1.12], [7.483, 4.733, 6.185], [4.514, 13.989, 7.437], [9.376, 15.013, 6.244], [2.523, 8.578, 0.914], [7.182, 9.172, 5.654], [8.154, 8.443, 8.422], [9.191, 1.724, 2.705], [4.014, 6.494, 4.302], [3.39, 4.25, 1.357], [5.75, 11.246, 9.506], [12.918, 15.052, 11.46], [0.658, 3.791, 3.727], [12.382, 4.074, 1.332], [2.769, 3.059, 7.414], [11.682, 1.631, 14.945], [10.744, 9.82, 14.465]]}}, "structure_relaxed_by_dft": {"cubic_cell_side_angstrom": 15.162, "positions_angstrom": {"Ga": [[4.538, 13.355, 0.145], [10.489, 3.677, 3.365], [12.956, 2.438, 12.928], [1.898, 12.869, 12.465], [4.578, 7.794, 2.303], [3.282, 1.087, 7.827], [11.276, 14.201, 8.115], [4.736, 5.333, 14.389], [14.44, 8.06, 4.524], [10.421, 9.822, 7.938], [0.593, 2.601, 6.217], [13.938, 5.58, 12.274], [5.933, 12.401, 11.497], [7.643, 12.836, 8.257], [2.318, 7.892, 5.427], [15.022, 9.898, 12.285], [11.084, 7.224, 4.846], [5.884, 7.007, 6.12], [11.558, 8.512, 13.808], [9.102, 6.15, 7.981], [5.834, 0.76, 1.407], [14.049, 2.37, 2.689]], "Sb": [[14.709, 11.265, 8.464], [5.941, 4.259, 8.733], [8.566, 6.83, 13.4], [0.833, 3.575, 9.838], [2.452, 1.311, 3.126], [4.618, 12.442, 3.979]], "Te": [[5.888, 9.98, 3.033], [11.783, 13.187, 2.735], [3.374, 7.079, 13.013], [13.057, 10.894, 10.729], [13.729, 13.668, 7.385], [12.528, 8.591, 8.863], [9.082, 13.954, 13.096], [2.381, 11.81, 5.821], [10.296, 7.076, 0.429], [14.479, 13.665, 2.603], [8.194, 11.118, 12.146], [13.964, 2.741, 8.043], [0.147, 3.558, 13.436], [8.401, 4.646, 9.998], [12.875, 0.911, 4.478], [1.107, 5.718, 0.266], [4.44, 3.316, 10.946], [10.579, 9.853, 5.248], [5.111, 1.966, 3.65], [11.622, 6.189, 7.223], [12.815, 6.886, 2.911], [14.843, 0.623, 0.802], [3.34, 9.58, 7.1], [2.72, 12.759, 1.978], [8.107, 13.006, 5.705], [12.272, 10.564, 2.019], [13.332, 10.387, 5.139], [1.436, 0.021, 9.367], [11.57, 4.47, 12.143], [9.364, 1.669, 13.63], [6.244, 3.764, 12.941], [1.973, 12.005, 9.937], [11.814, 13.282, 13.435], [0.108, 11.827, 14.021], [14.104, 7.869, 13.776], [4.141, 11.626, 13.323], [10.345, 7.971, 11.568], [9.012, 5.989, 3.658], [5.614, 8.066, 11.729], [1.963, 0.295, 12.075], [4.165, 0.67, 14.591], [1.332, 9.457, 3.42], [1.811, 9.32, 10.691], [7.013, 9.229, 13.996], [0.289, 6.584, 6.358], [10.975, 0.997, 9.869], [6.792, 13.496, 1.521], [11.76, 3.235, 5.561], [7.509, 0.245, 9.219], [6.385, 6.608, 0.841], [10.039, 12.125, 9.222], [6.143, 15.027, 11.659], [1.739, 0.227, 5.705], [15.136, 6.21, 10.065], [4.811, 6.892, 8.524], [7.798, 2.58, 0.71], [7.726, 4.962, 5.959], [5.703, 0.727, 7.044], [9.654, 0.059, 6.255], [2.318, 8.362, 1.003], [7.159, 9.267, 5.732], [8.167, 8.581, 8.469], [9.018, 1.568, 2.957], [4.076, 6.207, 4.351], [3.196, 4.109, 0.972], [5.552, 11.63, 9.058], [13.166, 0.285, 11.381], [0.865, 3.749, 3.835], [12.273, 3.873, 1.335], [2.654, 3.734, 7.604], [11.866, 1.233, 15.136], [10.783, 10.868, 14.801]]}}, "structure_as_vasp_had_left_it": {"cubic_cell_side_angstrom": 15.171, "positions_angstrom": {"Ga": [[4.426, 13.578, 0.186], [10.658, 3.814, 3.289], [13.167, 2.365, 12.868], [1.868, 12.9, 12.52], [4.595, 8.106, 2.273], [2.629, 0.577, 7.654], [11.15, 14.211, 8.179], [4.8, 5.474, 14.577], [14.451, 8.51, 4.451], [10.465, 9.818, 7.957], [0.534, 2.635, 6.065], [14.366, 5.476, 12.056], [5.982, 12.363, 11.797], [7.627, 12.7, 8.5], [2.336, 8.255, 5.4], [15.099, 9.853, 12.331], [11.14, 7.409, 4.786], [5.925, 7.029, 6.036], [11.516, 7.856, 13.687], [9.199, 6.108, 7.861], [5.883, 0.907, 1.448], [14.034, 2.301, 2.773]], "Sb": [[14.683, 11.278, 8.486], [6.034, 4.126, 8.678], [8.334, 6.795, 12.873], [1.008, 3.46, 9.72], [2.468, 1.029, 2.915], [5.034, 12.875, 3.924]], "Te": [[6.021, 10.216, 3.071], [11.406, 13.111, 1.925], [3.31, 7.223, 13.351], [13.111, 10.819, 10.795], [13.663, 13.75, 7.494], [12.615, 8.574, 8.801], [8.938, 14.265, 13.234], [2.875, 12.212, 6.066], [10.176, 5.965, 14.884], [14.089, 13.53, 2.473], [8.342, 11.413, 12.506], [14.01, 2.989, 7.957], [0.4, 3.457, 13.465], [8.547, 4.547, 9.878], [12.583, 0.835, 4.378], [1.147, 5.606, 0.27], [4.503, 3.331, 10.958], [10.519, 9.989, 5.272], [5.087, 1.464, 3.896], [11.735, 6.238, 7.084], [12.846, 7.317, 2.772], [14.776, 0.539, 0.855], [3.5, 9.749, 7.186], [2.751, 13.133, 2.218], [8.048, 12.815, 5.903], [12.07, 10.24, 1.973], [13.224, 10.784, 5.113], [0.817, 15.108, 9.543], [12.138, 4.262, 11.463], [9.331, 2.08, 13.6], [6.231, 3.937, 12.989], [1.927, 12.067, 9.974], [11.748, 13.798, 14.06], [0.084, 11.804, 14.053], [14.166, 7.658, 13.649], [4.079, 11.703, 13.539], [10.345, 7.995, 11.339], [9.169, 6.1, 3.516], [5.509, 8.484, 12.16], [2.174, 0.265, 11.992], [4.028, 0.916, 14.788], [1.381, 9.799, 3.414], [1.971, 9.387, 10.777], [7.351, 9.278, 14.299], [0.252, 7.005, 6.288], [10.982, 0.912, 10.048], [6.804, 13.603, 1.416], [11.612, 3.156, 5.603], [7.16, 0.135, 9.148], [6.483, 6.84, 0.934], [10.088, 12.079, 9.334], [6.235, 15.007, 11.803], [1.178, 0.104, 5.394], [0.596, 6.193, 10.003], [4.93, 6.737, 8.429], [7.763, 2.798, 0.777], [7.791, 5.042, 5.775], [4.686, 14.174, 7.624], [9.44, 15.168, 6.357], [2.335, 8.585, 0.96], [7.221, 9.312, 5.799], [8.246, 8.491, 8.482], [9.201, 1.689, 2.818], [4.023, 6.495, 4.294], [3.337, 4.241, 1.179], [5.779, 11.197, 9.497], [13.025, 15.115, 11.592], [0.811, 3.763, 3.756], [12.536, 4.039, 1.417], [2.806, 3.282, 7.479], [11.77, 1.486, 15.1], [10.76, 10.133, 14.691]]}}, "notes_on_the_results": {"why_null": "Values of youngs_modulus_gpa, bulk_modulus_gpa and shear_modulus_gpa that aren't known to be sound are left out."}, "run_times": ["melt and quench on a learned NEP in LAMMPS, and an anneal on PET-MAD-S 1.6, 6 runs (100 atoms): 930 to 1,132 s each on 4 vCPUs (AMD EPYC).", "r²SCAN+rVV10 relaxation in our DFT code, 6 runs (100 atoms): 55 to 686 s each on 8 vCPUs (AMD EPYC, Intel Xeon).", "r²SCAN optical spectrum and HSE06 levels in our DFT code, 6 runs (100 atoms): 130 to 210 s each on 16 vCPUs (AMD EPYC, Intel Xeon)."]}